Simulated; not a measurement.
{"formula": "Sr2NiGa", "space_group": "R3m", "property": "plasma frequency and Fermi velocity", "method": {"name": "r²SCAN+rVV10", "program": "The DFT code and BoltzTraP2 26.3.1", "known_error": "In our tests on 28 metals, its plasma frequencies missed the measured ones by 13% in the median and were mostly too high, most of all in the magnets Fe and FeSn, at 1.7 and 2.6 times the measured."}, "notes": ["BoltzTraP2 interpolated the bands from 512 irreducible k-points. The sums over the Fermi surface are at 300 K, without spin–orbit coupling. The plasma frequency is Drude's, unscreened. All electrons are taken to have one mean free path λ, which isn't calculated. Correlations that make electrons heavier are left out."], "values": {"plasma_frequency_eV": 3.84, "rms_fermi_velocity_1e5_m_per_s": 4.5, "resistivity_times_mean_free_path_1e-16_ohm_m2": 16.1, "lowest_plasma_frequency_eV": 2.86, "highest_plasma_frequency_eV": 4.25, "resistivity_times_mean_free_path_along_best_axis_1e-16_ohm_m2": 13.6, "resistivity_times_mean_free_path_along_worst_axis_1e-16_ohm_m2": 25.4}, "structure": {"cell": {"a": 4.221, "c": 24.39}, "sites": [["Sr", "3a", 0, 0, 0], ["Sr", "3a", 0, 0, 0.1708], ["Ni", "3a", 0, 0, 0.4186], ["Ga", "3a", 0, 0, 0.7521]], "relaxed_in": "r²SCAN+rVV10", "starting_structure": "a calculated one from the Alexandria database"}, "ground_state": {"method": "r²SCAN+rVV10", "program": "dft", "energy_above_hull_meV_per_atom": 28, "magnetic_order": "none"}, "notes_on_the_results": {"notes": ["The plasma frequency is 4.25 eV in the ab plane and 2.86 along c, with a root mean square of 3.84. On their own k-mesh, these sums have 0.88 states per eV and atom at the Fermi level.", "The resistivity times λ is 13.6 × 10⁻¹⁶ Ω m² in the ab plane and 25.4 along c, with a harmonic mean of 16.1."]}, "run_times": {"this_property": ["r²SCAN+rVV10 single point with band energies, 2 runs (4 atoms, 432 k-points): 16 s (bands at 80 k-points) and 17 s (bands at 213 k-points) on 4 vCPUs (AMD EPYC).", "r²SCAN+rVV10 single point with band energies, 3 runs (4 atoms, 432 k-points): from 10 s (bands at 512 k-points) to 18 s (bands at 320 k-points) on 16 vCPUs (AMD EPYC), summing to 38 s.", "BoltzTraP2, band interpolation and Boltzmann transport, 3 runs (4 atoms, 4 bands): from 5 s (80 irreducible k-points) to 5 s (512 irreducible k-points) on 4 vCPUs (Intel Xeon), summing to 15 s.", "Together these used 13 vCPU-minutes."]}}